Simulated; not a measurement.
{"film": "amorphous In–Ga–Zn oxide (In:Ga:Zn = 3:2:1)", "defect": "one added H", "method": "Plane-wave PAW DFT in VASP 6.6.1, with the potentials In_d, Ga_d_GW, Zn, O and H, at 450 eV, in a periodic amorphous cell of about 72 metal atoms, made self-consistent at the one k-point (¼, ¼, ¼). Each run begins with a rough one in PBEsol, which in a charged cell gives a BRMIX warning, as it starts from neutral atoms. Every run is a single point at a structure that r²SCAN relaxed in our DFT code, in a cell that a learned potential had quenched. A defect's structure is a minimum from a search about one site. It needn't be the lowest there, nor its charge the stable one. The cell has one defect for about 100 O, and a uniform background cancels any charge. Its O are matched to the perfect film's by the least movement, which also names any vacant site, and a distance from the defect is from the nearest of that site and its H. The O K edge is the absorption of X-rays by one O's 1s electron, in the dipole approximation, as the mean of three polarisations. The cell is made self-consistent, without spin, with a whole 1s electron or half of one taken from that O and from the cell, in the meta-GGA r²SCAN or LAK. With that density held, the empty levels are found at four special k-points. A line's energy is its level, plus the cost in total energy of the whole hole in the same functional, plus one constant for each method, which puts crystalline ZnO's highest peak at 537.6 eV, the median of seven published spectra, which span 1.1 eV. Lines are Gaussians, 1 eV wide at half height, and there are no vibrations or excitations of a second electron. Everything is for 528 to 548 eV. The edge is where the cross-section first reaches 0.25 Mb, the mean energy is weighted by it, and a peak is a maximum that stands out by 3% of the highest. An initial-state shift is the depth of r²SCAN's 1s level with no hole, less the mean in the perfect cell. For that, the levels of the half of the atoms that lie furthest from the defect are aligned with the perfect cell's. The O is the hydroxyl's, or at a vacancy the one within 4 Å whose level the vacancy changes most, up or down. It's compared with the O at the same site of the perfect film. A film's spectrum would be the mean over all its O. The initial-state shifts aren't corrected for the charged defect's periodic images or background. In, Ga and Zn count as bonded to O within 2.65, 2.35 and 2.5 Å, and to H within 2.45, 2.2 and 2.25, and H to O within 1.3.", "film's_making": "The film is modelled by 8 cubic, periodic and stoichiometric cells of 174 atoms, with no surface and no hydrogen of their own. A learned potential cooled each from a melt, at 10 K/ps from 1,900 to 700 K, at no pressure. r²SCAN relaxed the cells to zero pressure, though a cube keeps a shear stress of about 1 GPa, and aged them: it put a vacancy (neutral, and +2) or a proton at each O, or a hydride beside each metal atom, relaxed, undid that and relaxed again, and kept any form that was over 0.04 eV lower with no O–O or metal–metal bond. A wider search can still find lower ones. A sputtered or ALD film isn't made so, and its structure may differ.", "known_errors": "At three sites in r²SCAN with a whole hole, a 3×3×3 mesh in place of the four k-points changed the cross-section by 1% on average, and moved the edge and peaks by at most 0.1 eV, though a faint peak can come or go. No larger cell was tried, and no second code has repeated a spectrum.", "lab_check": "Six measured peaks of crystalline β-Ga₂O₃, In₂O₃ and Mg(OH)₂ were compared with our nearest ones. On the scale that we had fixed beforehand, from the highest peaks of ZnO and MgO, r²SCAN's with a whole hole were 1.0 eV off on average, or 30% of the peaks' spacing, which misses our bar of 15%. That matched different peaks of MgO, so after seeing the spectra we set the scale here on ZnO alone. On it the miss is 0.5 eV (15%) with a whole hole in either functional, which is no fresh test. Half a hole does as well on the oxides, but gives no separate first peak in the hydroxide. The heights weren't checked, and we found no measured spectrum of a film like these or of a defect.", "series": "O K edges: added H atoms in amorphous In–Ga–Zn oxide (In:Ga:Zn = 3:2:1)", "cell": {"name": "cell 8, site 126", "atoms_with_no_defect": "In36 Ga24 Zn12 O102", "side_Å": 13.08, "film's_density_g/cm³": 6.15}, "charge": "+1", "hydrogen_is": "a hydroxyl", "atoms_within_4_Å_of_the_defect_or_described_below,_by_their_numbers_in_this_cell,_xyz_in_Å": "H 174: 0.00 0.00 0.00; O 159: -0.93 -0.14 -0.29; O 118: 1.88 -0.27 -0.56; O 136: 0.10 -0.68 2.49; In 6: -0.36 1.75 -1.89; In 8: -0.66 -1.86 -1.77; In 11: -1.69 -1.35 1.63; Ga 56: 2.00 -1.93 0.24; O 75: 0.47 -2.74 -0.26; O 115: 1.24 2.52 -0.80; O 166: -0.24 0.01 -2.91; In 12: -2.68 1.28 -0.11; Zn 68: 2.76 1.40 -0.29; O 111: -2.33 0.73 1.92; O 150: -1.28 2.94 -0.28; Ga 53: 0.53 3.35 0.68; O 143: -2.08 -2.76 0.13; O 144: 0.49 2.60 2.38; In 14: -0.65 1.06 3.36; Zn 71: 2.71 -0.73 -2.32; O 160: -2.67 1.40 -2.31; O 126: 2.15 -2.60 1.96", "O": "atom 159", "is": "a hydroxyl's O", "neighbours_(and_how_many_O_each_metal_has)": "In at 2.26 Å (6 O), In at 2.28 Å (7 O), In at 2.39 Å (6 O), In at 2.54 Å (6 O); H at 0.981 Å", "from_the_defect_Å": 0.98, "in_the_perfect_film": "In at 2.09 Å (6 O), In at 2.12 Å (6 O), In at 2.32 Å (6 O), In at 2.33 Å (5 O)", "moved_from_there_Å": 0.14, "initial-state_shift_in_r²SCAN_eV": 0.74, "of_which_the_change_from_the_perfect_film_eV": 1.29, "absorption_in_the_perfect_film": {"cross-section_in_Mb_at_every_0.5_eV_from_528_eV": {"r²SCAN, whole hole": "0.00 0.00 0.00 0.00 0.01 0.05 0.14 0.28 0.49 0.72 0.98 1.05 0.78 0.58 0.55 0.61 0.64 0.64 0.64 0.67 0.72 0.77 0.77 0.73 0.72 0.69 0.59 0.46 0.36 0.30 0.28 0.32 0.35 0.33 0.28 0.26 0.25 0.25 0.27 0.28 0.30", "r²SCAN, half a hole": "0.00 0.00 0.00 0.02 0.05 0.11 0.20 0.32 0.47 0.68 1.00 1.07 0.88 0.72 0.69 0.69 0.68 0.69 0.71 0.78 0.90 0.95 0.91 0.91 0.94 0.90 0.77 0.60 0.45 0.38 0.39 0.43 0.43 0.37 0.33 0.30 0.29 0.30 0.31 0.32 0.33", "LAK, whole hole": "0.00 0.00 0.00 0.00 0.02 0.05 0.14 0.29 0.48 0.69 0.94 1.02 0.78 0.60 0.57 0.61 0.63 0.62 0.62 0.63 0.67 0.72 0.72 0.71 0.71 0.67 0.57 0.46 0.36 0.30 0.29 0.32 0.33 0.31 0.27 0.25 0.25 0.25 0.27 0.28 0.30"}, "peaks_in_eV_(and_Mb)": {"r²SCAN, whole hole": "533.3 (1.07), 538.7 (0.78), 544.1 (0.35)", "r²SCAN, half a hole": "533.3 (1.09), 538.4 (0.95), 543.8 (0.44)", "LAK, whole hole": "533.3 (1.04), 538.7 (0.73), 543.9 (0.33)"}, "edge_eV": {"r²SCAN, whole hole": 531.4, "r²SCAN, half a hole": 531.23, "LAK, whole hole": 531.39}, "mean_energy_eV": {"r²SCAN, whole hole": 538.13, "r²SCAN, half a hole": 538.31, "LAK, whole hole": 538.12}}, "absorption_with_the_defect": {"cross-section_in_Mb_at_every_0.5_eV_from_528_eV": {"r²SCAN, whole hole": "0.00 0.00 0.00 0.00 0.00 0.00 0.00 0.00 0.01 0.04 0.12 0.27 0.48 0.75 1.03 1.11 1.14 1.17 0.93 0.74 0.78 0.89 0.93 0.97 0.95 0.90 0.80 0.65 0.53 0.47 0.43 0.41 0.37 0.30 0.29 0.32 0.31 0.28 0.25 0.24 0.24", "r²SCAN, half a hole": "0.00 0.00 0.00 0.00 0.00 0.00 0.00 0.01 0.03 0.08 0.16 0.27 0.41 0.65 0.87 0.79 0.69 0.79 0.90 0.84 0.85 0.89 0.97 1.12 1.28 1.38 1.25 0.95 0.76 0.67 0.63 0.57 0.46 0.40 0.42 0.41 0.36 0.33 0.30 0.28 0.28", "LAK, whole hole": "0.00 0.00 0.00 0.00 0.00 0.00 0.00 0.00 0.01 0.04 0.11 0.24 0.43 0.70 1.05 1.24 1.25 1.16 0.87 0.68 0.73 0.85 0.90 0.91 0.89 0.84 0.77 0.66 0.54 0.48 0.44 0.42 0.39 0.32 0.28 0.30 0.31 0.28 0.25 0.23 0.23"}, "peaks_in_eV_(and_Mb)": {"r²SCAN, whole hole": "536.3 (1.19), 539.6 (0.97), 545.6 (0.32)", "r²SCAN, half a hole": "535.1 (0.87), 537.0 (0.90), 540.5 (1.38)", "LAK, whole hole": "535.7 (1.25), 539.5 (0.91)"}, "edge_eV": {"r²SCAN, whole hole": 533.46, "r²SCAN, half a hole": 533.43, "LAK, whole hole": 533.54}, "mean_energy_eV": {"r²SCAN, whole hole": 539.14, "r²SCAN, half a hole": 539.79, "LAK, whole hole": 539.15}}, "change_from_the_perfect_film_eV": {"edge": {"r²SCAN, whole hole": 2.06, "r²SCAN, half a hole": 2.21, "LAK, whole hole": 2.16}, "mean energy": {"r²SCAN, whole hole": 1.01, "r²SCAN, half a hole": 1.47, "LAK, whole hole": 1.02}}, "run_times": ["r²SCAN ground state, with core levels and field gradients, in VASP, 2 runs (174 to 175 atoms): 695 to 703 s each on 16 vCPUs (AMD EPYC, Intel Xeon).", "r²SCAN single point with a core hole, and its absorption at that density, in VASP, 2 runs (174 to 175 atoms): 2,024 to 2,036 s each on 16 vCPUs (AMD EPYC, Intel Xeon).", "r²SCAN single point with half a core hole, and its absorption at that density, in VASP, 2 runs (174 to 175 atoms): 1,622 to 1,806 s each on 16 vCPUs (AMD EPYC).", "LAK single point with a core hole, and its absorption at that density, in VASP, 2 runs (174 to 175 atoms): 1,578 to 3,431 s each on 16 vCPUs (Intel Xeon).", "LAK ground state, with core levels and field gradients, in VASP, 2 runs (174 to 175 atoms): 761 to 873 s each on 16 vCPUs (AMD EPYC, Intel Xeon)."]}